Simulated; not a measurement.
{"formula": "Nd3SbO7", "space_group": "Cmcm", "property": "relaxed structure and formation energy", "method": {"name": "r²SCAN", "program": "our DFT code", "known_error": "On compounds of trivalent lanthanides with 4f in the core in our tests, it missed measured volumes by 1.5% and five formation enthalpies by 0.1 eV per atom on average. Its competing phases and elements may have used any of our builds. Put on one zero, their energies agreed within 0.13 meV per atom in nine of ten, but about one magnetic run in fifty ended in another state."}, "notes": ["A learned potential took the relaxation's first steps, and DFT finished it. No distortion of lower symmetry was looked for, except any that an order of spins or orbitals brings, so the crystal may be unstable against one.", "The values with spin–orbit coupling rest on a further run, with no atom moved. All the others leave it out.", "The hull is built from a list of measured and predicted phases of these elements, in the same method. Most of those were relaxed by a learned potential and then loosely by DFT, which in a few left the potential's cell as it was.", "A label such as Nd1 counts that element's sites, in the structure's order.", "The formation energy is relative to double hcp Nd, rhombohedral Sb and O₂ molecules.", "The relaxed crystal is itself among the listed phases, one from the Materials Project.", "Nd is calculated as trivalent, with its 4f electrons held in the core, so their moment and levels are left out. Its PAW file is pslibrary's, regenerated with an added f projector that was set by agreement with VASP.", "Holding 4f in the core leaves false steps in formation energy from one lanthanide to the next. In our tests against measurement, and relative to La₂O₃, the sesquioxides in plain r²SCAN are bound too weakly by 0.4 eV for each Pr, 0.25 for Nd and 0.1 for Sm, and too strongly by up to 0.1 for Tb to Er and 0.2 for Tm. Gd's and Lu's, with 4f in the valence, are 0.15 and 0.2 too weak on that scale. The steps are smaller in alloys. The energy above the hull mostly cancels these steps. A frozen 4f shell overstates the lanthanides' contraction. In our r²SCAN tests against measured cells, insulators' volumes were typically 2% too large with Pr or Nd and 1 to 2% too small with Dy to Tm, against 0.5% too large with Y, La or Lu.", "The gap in r²SCAN is usually too narrow, but the 4f levels that are left out, above all Pr's and Tb's, can really lie inside a wide gap, and make the real one narrower still.", "Its values with spin–orbit coupling are our DFT code's without it, plus the changes that VASP finds in r²SCAN, since our DFT code can't add it with our PAW files that hold 4f electrons in the core."], "structure": {"cell": {"a": 10.939, "b": 7.546, "c": 7.664}, "sites": [["Nd", "4a", 0, 0, 0], ["Nd", "8g", 0.2267, 0.2939, 0.25], ["Sb", "4b", 0, 0.5, 0], ["O", "4c", 0, 0.4206, 0.25], ["O", "8g", 0.1317, 0.0212, 0.25], ["O", "16h", 0.1258, 0.3144, 0.5345]], "relaxed_in": "r²SCAN", "before_relaxation": {"source": "a calculated one from the Materials Project", "space_group": "Cmcm", "cell": {"a": 10.929, "b": 7.543, "c": 7.663}, "sites": [["Nd", "4a", 0, 0, 0], ["Nd", "8g", 0.2269, 0.2933, 0.25], ["Sb", "4b", 0, 0.5, 0], ["O", "4c", 0, 0.4208, 0.25], ["O", "8g", 0.1318, 0.0209, 0.25], ["O", "16h", 0.1259, 0.3141, 0.5344]]}}, "values": {"formation_energy_eV_per_atom": -3.102, "energy_above_hull_meV_per_atom": 0, "band_gap_eV": 3.65, "gap_is_direct": false, "least_direct_gap_eV": 3.93, "density_g_per_cm3": 7.0, "volume_Å3_per_atom": 14.38, "magnetic_order_without_4f_moments": "none", "formation_energy_with_spin_orbit_eV_per_atom": -3.092, "band_gap_with_spin_orbit_eV": 3.64, "least_direct_gap_with_spin_orbit_eV": 3.9, "dimensions_of_bonding": 3, "is_polar": false, "nearest_neighbours_Å": {"Sb–O": 1.98, "Nd–O": 2.31}, "neighbours": {"Nd1": "8 O (4 at 2.40 and 4 at 2.76 Å) [NdO₈ cube]", "Nd2": "7 O (2 at 2.31, 4 at 2.45 and 1 at 2.66 Å) [distorted NdO₇ pentagonal bipyramid; 2 more O at 3.56 Å]", "Sb": "6 O (4 at 1.98 and 2 at 2.01 Å) [SbO₆ octahedron, angles 85 to 95°]", "O1": "2 Sb at 2.01 Å (145° apart) and 2 Nd at 2.66 Å", "O2": "4 Nd (2 at 2.31 and 2 at 2.40 Å)", "O3": "1 Sb at 1.98 Å and 3 Nd (2 at 2.45 and 1 at 2.76 Å)"}, "shortest_distances_of_other_pairs_Å": {"Nd–Sb": 3.5, "Nd–Nd": 3.81, "Sb–Sb": 3.83}, "lowest_mixture_of_other_formulas": [{"formula": "NdSbO4", "space_group": "P2_1/c", "share_of_atoms": 0.545, "formation_energy_eV_per_atom": -2.554, "structure_is_from": "the Materials Project"}, {"formula": "Nd2O3", "space_group": "Ia-3", "share_of_atoms": 0.455, "formation_energy_eV_per_atom": -3.616, "structure_is_from": "the Materials Project"}], "energy_above_that_mixture_meV_per_atom": -65}, "notes_on_the_results": {"notes": ["Through its 8 O, Nd1 shares edges with 10 Nd and 2 Sb. Through its 7 O, Nd2 shares edges with 6 Nd and 2 Sb, and corners with 3 Nd and 2 Sb. Through its 6 O, Sb shares edges with 6 Nd, and corners with 4 Nd and 2 Sb (Sb–O–Sb 145°).", "Another structure of this formula, one built by analogy with a form of Gd₃SbO₇, in space group P-1, lies 5 meV per atom above the crystal, which counts as a tie, and its volume is about 2% larger.", "No moments survive from a start with parallel spins.", "The band gap is indirect, from the zone-boundary point k = (1, 0, 0) to Γ. The least direct gap lies at Γ. Here k is in the reciprocal axes of the conventional cell.", "In VASP's r²SCAN, the gap with spin–orbit coupling is 3.63 eV, against 3.64 eV without it."]}, "run_times": {"relaxation_and_ground_state": ["The learned potential PET-OMat, first guess at the structure, which DFT may not use (22 atoms): 9 s on 4 vCPUs (Intel Xeon).", "Our DFT code, r²SCAN single point, 2 runs (22 atoms): 23 s (128 k-points) and 32 s (36 k-points, spin-polarised) on 4 vCPUs (AMD EPYC).", "Our DFT code, r²SCAN relaxation (22 atoms, 36 k-points, 6 steps): 11 s on 16 vCPUs (AMD EPYC).", "Our DFT code, r²SCAN single point with band energies (22 atoms, 36 k-points, bands at 57 k-points): 20 s on 16 vCPUs (AMD EPYC).", "Our DFT code, r²SCAN single point with band energies (22 atoms, 36 k-points, bands at 14 k-points): 14 s on 4 vCPUs (AMD EPYC)."]}}